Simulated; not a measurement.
{"formula": "Zn3Te2Se", "space_group": "Cc", "property": "point defect", "of": {"defect": "N on Se's site"}, "method": {"name": "HSE06 supercell at one k-point, with the atoms held where r²SCAN+rVV10 left them after a search in PBEsol, and corrected for its size", "program": "VASP 6.6.1, with our DFT code for the band gap and the permittivities, and pydefect 0.10.1 for the correction", "known_error": "Only two deep acceptors' levels were checked, which were 0.06 and 0.13 eV deeper than measured."}, "notes": ["Charges from +1 to −1 were calculated, in a supercell of 48 atoms whose images lie 11.1 Å apart. There, at one mean-value k-point, away from Γ, VASP relaxed ten defect structures with PBEsol, and then, with r²SCAN+rVV10, the best at each charge that the defect held. A relaxation stops, often at its first step in the second functional, once it is predicted to gain under 4 meV more in the first or 8 meV in the second, and that gain is counted. One that runs out of steps may have up to 50 meV left. The size correction (after Kumagai and Oba) uses a static permittivity of 10.1 to 10.2 by axis.", "Only the nearest neighbours are listed, so longer bonds may be left out.", "A shallow level's depth isn't the hybrid's own, since the model takes its mass and permittivity from the study in r²SCAN.", "The remaining notes are on the crystal's structure and ground state.", "The gap in r²SCAN+rVV10 is typically 20 to 30% too narrow, by our tests.", "With spin–orbit coupling a gap in r²SCAN+rVV10 is usually too narrow, so it needn't be nearer the real one than the gap without."], "caution": "Some of these results are doubtful; see the notes after them.", "values": {"host_band_gap_eV": 2.23, "stable_charges": [0, -1], "transition_levels": [{"charges": "0/-1", "above_valence_band_eV": 0.06, "below_conduction_band_eV": 2.17, "kind": "shallow acceptor"}]}, "structure": {"cell": {"a": 7.269, "b": 12.589, "c": 7.265, "beta": 109.43}, "sites": [["Zn", "4a", 0, 0.0751, 0], ["Zn", "4a", 0.0044, 0.2396, 0.5187], ["Zn", "4a", 0.0268, 0.4165, 0.0199], ["Te", "4a", 0.3847, 0.0846, 0.1374], ["Te", "4a", 0.3854, 0.253, 0.6371], ["Se", "4a", 0.3853, 0.42, 0.1382]], "relaxed_in": "r²SCAN+rVV10", "starting_structure": "a calculated one from the Alexandria database"}, "ground_state": {"method": "r²SCAN+rVV10", "program": "our DFT code", "energy_above_hull_meV_per_atom": 13, "magnetic_order": "none"}, "notes_on_the_results": {"notes": ["VASP then ran HSE06 on two of the defect's structures and on the perfect cell, with the atoms held. Those are the states that were stable in r²SCAN or might become so, and the hybrid hasn't tested any other charge. The valence-band top is the perfect cell's highest level, moved by r²SCAN's step from its k-point to the true top, and the gap of 2.2 eV is HSE06's by our DFT code. These values leave out spin–orbit coupling, which narrows the ground state's gap by 0.21 eV.", "As the Fermi level rises through the gap, the defect's charge goes from 0 to −1. (0/−1) is shallow: no deeper state of its hole was found, and a hydrogen-like model with a calculated band mass of 0.41 free-electron masses binds it by roughly 0.055 eV. No positive state was found to be stable in the gap.", "Counting from the valence-band top, the study from r²SCAN+rVV10's energies, in the same gap, has (0/−1) shallow, about 0.055 eV from the valence-band top by a hydrogen-like model.", "At a charge of −1, it has 4 Zn at 1.97 Å, where Se had 4 Zn at 2.47 Å.", "In HSE06 some of the charge is in a band at a charge of 0, so that state is left out.", "These further numbers aren't settled. A state at a charge of 0 isn't counted, since some of the charge is in a band. If it is counted, then by HSE06's own states, at 0 and −1, (0/−1) lies 0.21 eV above the valence-band top. The energy of so spread a hole depends on the cell. At its one k-point, the perfect crystal's highest filled level lies 0.08 eV below the valence-band top, and the hole gains up to 0.10 eV by exchange with itself."]}, "run_times": {"this_property": ["Our DFT code, r²SCAN single point, 2 runs (12 atoms): 22 s (5×5×5 k-mesh) and 29 s (36 k-points) on 4 vCPUs.", "Our DFT code, r²SCAN single point with band energies, 2 runs (12 atoms, 36 k-points): 11 s (bands at 83 k-points) and 11 s (bands at 19 k-points) on 16 vCPUs (AMD EPYC).", "Our DFT code, r²SCAN single point with band energies (12 atoms, 4×4×4 k-mesh, bands at 4 k-points): 25 s on 4 vCPUs (AMD EPYC).", "Our DFT code, HSE06 single point with band energies (12 atoms, 36 k-points, bands at 2 k-points): 2.5 min on 16 vCPUs (AMD EPYC).", "Our DFT code, r²SCAN DFPT Γ-point phonons, permittivity and Born charges with their ground state (12 atoms, 60 k-points, 5×5×5 k-mesh for the density and further k-points of its own for the field's response): 3.7 min on 16 vCPUs (AMD EPYC).", "pydefect, finite-size charge corrections, 10 runs: 2 to 3 s each on 4 vCPUs (AMD EPYC), summing to 21 s.", "Its runs, timed or not, include those on the perfect crystal, and the semilocal search for the defect's structures."]}}